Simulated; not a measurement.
{"formula": "Ge2SeS", "space_group": "R3m", "property": "surface energy and band edges", "of": {"face": "(0 1 -1 11)", "terminations": ["Ge, with Se at 0.50 Å and Ge at 1.92 Å beneath it as cut", "S, with Ge at 0.39 Å and S at 1.92 Å beneath it as cut"]}, "method": {"name": "r²SCAN+rVV10 on a slab", "program": "dft"}, "notes": ["The cut isn't flat, but goes round some atoms.", "The cut breaks 1.9 Ge–S (2.45 Å) and 1.9 Ge–Se (2.53 Å) bonds per nm², for the two new faces together.", "The slab's two sides differ, so its energy and stress are their means, and any pair of numbers is in the order of the terminations.", "The slab is bare and stoichiometric. A learned potential (PET-OMat) chose its cut."], "caution": "Some of these results are doubtful; see the notes after them.", "structure": {"cell": {"a": 3.591, "c": 26.787}, "sites": [["Ge", "3a", 0, 0, 0], ["Ge", "3a", 0, 0, 0.164], ["Se", "3a", 0, 0, 0.5513], ["S", "3a", 0, 0, 0.3819]], "relaxed_in": "r²SCAN+rVV10", "starting_structure": "a calculated one from the Alexandria database", "slab": {"atoms": 40, "thickness_A": 19.2, "surface_cell": {"a": 3.59, "b": 14.59, "gamma": 82.9}}}, "values": {"mean_surface_energy_J_per_m2": null, "ionisation_energy_eV": null, "electron_affinity_eV": null}, "ground_state": {"method": "r²SCAN+rVV10", "program": "dft", "energy_above_hull_meV_per_atom": 96, "magnetic_order": "none"}, "notes_on_the_results": {"notes": ["As cut, the slab seems to have an electric field inside, from a polar cut or from charge that passes between its sides, and it wasn't relaxed. Another termination of this face needn't have one. Such a field tilts a slab's levels, and makes its energy depend on its thickness. So its figures are unreliable, and none is given as a value.", "The remaining notes are on the crystal's structure and ground state.", "Another structure of this formula, one from the Materials Project in space group Pmc2_1, lies 65 meV per atom below the crystal.", "In r²SCAN+rVV10, a gap as narrow as this crystal's is often half the real one, or less."], "on_the_method": {"known_error": "None applies, since it gives no value."}}, "run_times": {"this_property": ["The learned potential PET-OMat, first guess at the structure, which DFT may not use (4 atoms): 7 s on 4 vCPUs (Intel Xeon).", "The learned potential PET-OMat, screening and relaxations of candidate slabs, 2 runs (at most 128 atoms): 80 s (1 face) and 2.7 min (13 faces) on 16 vCPUs (AMD EPYC).", "r²SCAN+rVV10 single point, 5 runs: from 12 s (4 atoms, 256 k-points) to 47 s (4 atoms, 2,048 k-points) on 4 vCPUs (AMD EPYC), summing to 2.0 min.", "r²SCAN+rVV10 single point, 7 runs: from 9 s (12 atoms, 256 k-points, cell with vacuum) to 1.9 min (40 atoms, 64 k-points, cell with vacuum) on 16 vCPUs (AMD EPYC), summing to 5.7 min.", "r²SCAN+rVV10 single point with band energies, 2 runs (4 atoms, bands at 1 k-point): 8 s (169 k-points) and 9 s (256 k-points) on 4 vCPUs (AMD EPYC).", "HSE06 single point with band energies (4 atoms, 169 k-points, bands at 3 k-points): 19 s on 16 vCPUs (AMD EPYC).", "Together these used 2.8 vCPU-hours.", "These runs were for 4 cuts of its faces together."]}}